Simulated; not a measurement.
{"guest": "Al", "face": "Ru(0001)", "about": "Al in place of Ru, from the face inwards. That bears on whether it gathers at the face of a growing film of Ru, or is buried in it. The face was cut from the crystal with a = 2.71, c = 4.28 Å.", "method": "Plane-wave PAW DFT in VASP 6.6.1, with its usual datasets at 450 eV. rev-vdW-DF2 made the structures, from the proposals of the learned potential PET-MAD. RPBE, BEEF-vdW and r²SCAN+rVV10 are single points on those, with all lengths scaled to each one's own lattice. The face is an ideal one, in a small cell with no other defect, and energies are electronic unless they say otherwise. The slab is Ru54, 10.6 Å thick with its lowest 18 atoms held, in a cell of 0.57 nm² by 24.2 Å. Its k-mesh is 3×3 for structures and 4×4 shifted for energies, which are extrapolated from a Gaussian smearing of 0.2 eV, and have a dipole correction. The slab's runs have no spin, and each state was tested for a magnet from one start in rev-vdW-DF2. Against rev-vdW-DF2's, lengths are +0.9% in RPBE, +0.8% in BEEF-vdW, -0.3% in r²SCAN+rVV10. The guest is counted from solid Al, and the atom that it replaces from solid Ru.", "search": "One Ru atom was replaced in each of 3 of its planes. At each site, PET-MAD relaxed 32 starts up to 1.5 Å off the site, and DFT the lowest one or two that stayed within 2.4 Å of it and left the other atoms on theirs. Any structure in which whole planes of the film had slid was set aside, even if lower, since these values are for the unfaulted film. The guest may be lower between the atoms, on top of the face, or where a neighbour has filled the site, none of which is sought here, and nor is any barrier.", "known_errors": ["Our check against measurements, mostly quoted ones, had only lone atoms in pure metals, with no halogen and only two on a lattice site. It added the interstitials' zero-point energies. For the deepest H's energy against the enthalpy of solution in the bulk, in 14 cases (H), rev-vdW-DF2 was off by a mean 0.11 eV (24% of their mean size), and by 21% in the changes between them, which met our mark. The first figure is 42% in RPBE, 52% in BEEF-vdW and 23% in r²SCAN+rVV10. For the face's state against the deepest, beside the enthalpy of segregation, in 15 cases (C, S, Si and H), rev-vdW-DF2 was off by a mean 0.29 eV (23% of their mean size), and by 56% in the changes between them, which missed our mark. The first figure is 25% in RPBE, 25% in BEEF-vdW and 30% in r²SCAN+rVV10. Those on a lattice site were off by 0.70 eV (50%) and 0.75 eV (79%), against measurements that we had marked beforehand as weak.", "In random samples, the differences between a case's states and tops moved by a mean 0.01 eV (1% of their mean size) and at most 0.10 eV, in 174 cases, with two more k-points each way in rev-vdW-DF2. Lone atoms' formation energies then moved by a mean 0.01 eV (1% of their mean size) and at most 0.14 eV, in 171 cases. The Bader charges' grid wasn't tested.", "Our DFT code, a second code with its own datasets, differed on the energies between states and tops by a mean 0.02 eV (1% of their mean size) and at most 0.14 eV, in 122 cases, and in r²SCAN+rVV10 by a mean 0.02 eV (1% of their mean size) and at most 0.15 eV, in 122 cases. It didn't repeat the formation energies.", "On lattice sites, a larger slab moved those differences in rev-vdW-DF2 by a mean 0.11 eV (13% of their mean size) and at most 0.53 eV, in 18 cases, and the formation energies by a mean 0.09 eV (5% of their mean size) and at most 0.59 eV, in 20 cases.", "Between the atoms, a larger slab moved those differences in rev-vdW-DF2 by a mean 0.08 eV (4% of their mean size) and at most 0.37 eV, in 9 cases, and the formation energies by a mean 0.05 eV (4% of their mean size) and at most 0.20 eV, in 9 cases.", "With three times the starts, on the same potential, 1 of 119 states and 1 of 15 tops were new or over 0.05 eV lower."], "sites": [{"site_under_the_outermost_atoms_Å": 0.0, "the_guest_lies": "in the site", "formation_energy_eV": {"rev-vdW-DF2": -1.72, "RPBE": -1.61, "BEEF-vdW": -1.64, "r²SCAN+rVV10": -1.82, "range": "0.21 eV, 12% of their mean size", "signs": "agree"}, "energy_over_that_at_4.2_Å_eV": {"rev-vdW-DF2": -1.16, "RPBE": -0.97, "BEEF-vdW": -0.97, "r²SCAN+rVV10": -1.18, "range": "0.21 eV, 20% of their mean size", "signs": "agree"}, "in_rev-vdW-DF2": {"move_off_the_site_Å": 0.17, "height_over_the_clean_face's_outermost_atoms_Å": 0.17, "nearest_neighbours_Å": {"Ru": [2.74, 2.74, 2.74, 2.76, 2.76, 2.76, 2.76, 2.76, 2.76]}, "bader_charge_e": 1.26, "largest_move_of_a_film_atom_Å": 0.05, "it_and_its_neighbours_Å": "Al 0.00 0.00 0.17; Ru 1.34 0.78 -2.09; Ru 0.00 -1.55 -2.09; Ru -1.35 0.78 -2.09; Ru 1.37 -2.38 0.01; Ru -1.38 2.38 0.01; Ru 2.75 0.00 0.01; Ru -2.75 0.00 0.01; Ru -1.38 -2.39 0.01; Ru 1.38 2.38 0.01"}}, {"site_under_the_outermost_atoms_Å": 2.1, "the_guest_lies": "in the site", "formation_energy_eV": {"rev-vdW-DF2": -0.79, "RPBE": -0.87, "BEEF-vdW": -0.92, "r²SCAN+rVV10": -0.93, "range": "0.14 eV, 16% of their mean size", "signs": "agree"}, "energy_over_that_at_4.2_Å_eV": {"rev-vdW-DF2": -0.22, "RPBE": -0.23, "BEEF-vdW": -0.25, "r²SCAN+rVV10": -0.28, "range": "0.06 eV, 24% of their mean size", "signs": "agree"}, "in_rev-vdW-DF2": {"move_off_the_site_Å": 0.01, "height_over_the_clean_face's_outermost_atoms_Å": -2.07, "nearest_neighbours_Å": {"Ru": [2.6, 2.6, 2.6, 2.65, 2.65, 2.65, 2.74, 2.74, 2.74, 2.74, 2.74, 2.74]}, "bader_charge_e": 1.94, "largest_move_of_a_film_atom_Å": 0.03, "it_and_its_neighbours_Å": "Al 0.00 0.00 -2.07; Ru -1.36 -0.79 0.00; Ru 1.36 -0.79 0.00; Ru 0.00 1.57 0.00; Ru 1.36 -0.78 -4.21; Ru -1.36 -0.79 -4.21; Ru 0.00 1.57 -4.21; Ru -2.74 0.01 -2.05; Ru 1.38 2.37 -2.05; Ru 2.74 0.01 -2.05; Ru 1.36 -2.37 -2.05; Ru -1.37 2.37 -2.05; Ru -1.36 -2.37 -2.05"}}, {"site_under_the_outermost_atoms_Å": 4.2, "the_guest_lies": "in the site", "formation_energy_eV": {"rev-vdW-DF2": -0.56, "RPBE": -0.64, "BEEF-vdW": -0.67, "r²SCAN+rVV10": -0.65, "range": "0.11 eV, 17% of their mean size", "signs": "agree"}, "in_rev-vdW-DF2": {"move_off_the_site_Å": 0.02, "height_over_the_clean_face's_outermost_atoms_Å": -4.21, "nearest_neighbours_Å": {"Ru": [2.67, 2.67, 2.67, 2.68, 2.68, 2.68, 2.74, 2.74, 2.74, 2.74, 2.74, 2.74]}, "bader_charge_e": 1.8, "largest_move_of_a_film_atom_Å": 0.04, "it_and_its_neighbours_Å": "Al 0.00 0.00 -4.21; Ru 0.00 -1.56 -6.37; Ru 1.35 0.78 -6.37; Ru -1.35 0.78 -6.38; Ru -1.34 0.77 -2.02; Ru 0.00 -1.55 -2.02; Ru 1.34 0.77 -2.02; Ru 1.36 2.38 -4.18; Ru -1.36 2.38 -4.18; Ru 2.74 -0.01 -4.18; Ru -2.74 -0.01 -4.18; Ru 1.38 -2.37 -4.18; Ru -1.38 -2.37 -4.18"}}], "run_times": ["rev-vdW-DF2 single points on a crystal at several volumes in VASP, 2 runs (1 to 2 atoms): 364 to 370 s each on 16 vCPUs (AMD EPYC).", "RPBE single points on a crystal at several volumes in VASP, 2 runs (1 to 2 atoms): 19 to 45 s each on 16 vCPUs (AMD EPYC).", "BEEF-vdW single points on a crystal at several volumes in VASP, 2 runs (1 to 2 atoms): 347 to 384 s each on 16 vCPUs (AMD EPYC).", "r²SCAN+rVV10 single points on a crystal at several volumes in VASP, 2 runs (1 to 2 atoms): 100 to 132 s each on 16 vCPUs (AMD EPYC).", "a search with the learned potential PET-MAD, 4 runs (54 atoms): 37 to 47 s each on 16 vCPUs (AMD EPYC).", "rev-vdW-DF2 relaxation of a slab in VASP, with the learned potential PET-MAD choosing the steps, 5 runs (54 atoms): 921 to 1,107 s each on 16 vCPUs (AMD EPYC).", "rev-vdW-DF2 single point on a slab in VASP, with Bader's charges by critic2, 4 runs (54 atoms): 515 to 936 s each on 16 vCPUs (AMD EPYC, Intel Xeon).", "RPBE, BEEF-vdW and r²SCAN+rVV10 single points on a slab in VASP, 4 runs (54 atoms): 2,448 to 4,170 s each on 16 vCPUs (AMD EPYC, Intel Xeon).", "rev-vdW-DF2 test for spin in VASP, 4 runs (54 atoms): 1,869 to 2,915 s each on 16 vCPUs (AMD EPYC)."]}